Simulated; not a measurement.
{"formula": "Ba3SeS2", "space_group": "C2/c", "property": "Bader charges", "method": {"name": "r²SCAN+rVV10, with Bader's analysis of the density", "program": "our DFT code", "known_error": "In our tests on over 100 crystals, our DFT code's and VASP's mean charges of an element differed by 0.01 e in the median, and by about 0.3 e at most, in perchlorates, where our DFT code's match a calculation with all the electrons."}, "notes": ["A Bader charge is not an oxidation state: in a salt it's usually smaller, and in an alloy it also counts how the atoms share the space.", "Our own script averages the atoms' charges, and gives any maximum of the density on a bond between two like atoms of a non-metal or metalloid to those atoms.", "The remaining notes are on the crystal's structure and ground state.", "The gap in r²SCAN+rVV10 is typically 20 to 30% too narrow, by our tests."], "values": {"mean_charges_e": {"Ba": 1.45, "Se": -1.43, "S": -1.47}, "mean_basin_volumes_Å3": {"Ba": 28.0, "Se": 42.1, "S": 38.2}}, "structure": {"cell": {"a": 7.919, "b": 13.716, "c": 7.914, "beta": 109.45}, "sites": [["Ba", "4c", 0.25, 0.25, 0], ["Ba", "8f", 0.2422, 0.0861, 0.501], ["Se", "4e", 0, 0.582, 0.25], ["S", "4e", 0, 0.251, 0.25], ["S", "4e", 0, 0.9165, 0.25]], "relaxed_in": "r²SCAN+rVV10", "starting_structure": "a calculated one from the Alexandria database"}, "ground_state": {"method": "r²SCAN+rVV10", "program": "our DFT code", "energy_above_hull_meV_per_atom": 6, "magnetic_order": "none"}, "run_times": {"this_property": ["Our DFT code, r²SCAN+rVV10 single point with Bader charges (12 atoms, 96 k-points): 14 s on 16 vCPUs (AMD EPYC)."]}}